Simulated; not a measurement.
{"formula": "Hf4ZrRu5", "space_group": "P4/mmm", "property": "Mössbauer parameters", "of": {"nucleus": "99Ru"}, "method": {"name": "r²SCAN", "program": "dft", "known_error": "In our tests its isomer shifts missed 11 measured ones by 0.06 mm/s on average, of a range of 1.9."}, "notes": ["The parameters are for atoms at rest. Velocities are for the γ ray of 89.4 keV. The coupling is eQVzz, for the excited level's tabulated quadrupole moment Q of +231 mb (Stone, IAEA, INDC(NDS)-0833, 2021). A site's number counts its element's sites in the structure's order.", "The isomer shift is against Ru metal, from the density at the nucleus by a straight line that is fitted to the measured shifts of 11 sites. Four of those are complex ions, which we calculated in salts of our own choice. We haven't compared this nucleus's calculated couplings with measured ones.", "Spin–orbit coupling is left out, which can move the gradients at and beside Hf. In our tests it moved some heavy elements' by next to nothing, and Bi's in Bi₂Se₃ by over half."], "values": {"sites": {"Ru1": {"isomer_shift_mm_per_s": -0.1, "quadrupole_coupling_mm_per_s": -0.03, "Vzz_1e21_V_per_m2": -0.33, "asymmetry": 0, "Vzz_axis": "along c"}, "Ru2": {"isomer_shift_mm_per_s": -0.07, "quadrupole_coupling_mm_per_s": 0.02, "Vzz_1e21_V_per_m2": 0.28, "asymmetry": 0, "Vzz_axis": "along c"}, "Ru3": {"isomer_shift_mm_per_s": -0.1, "quadrupole_coupling_mm_per_s": -0.02, "Vzz_1e21_V_per_m2": -0.27, "asymmetry": 0, "Vzz_axis": "along c"}}, "mean_isomer_shift_mm_per_s": -0.09}, "structure": {"cell": {"a": 3.236, "c": 16.178}, "sites": [["Hf", "2g", 0, 0, 0.2007], ["Hf", "2g", 0, 0, 0.4002], ["Zr", "1a", 0, 0, 0], ["Ru", "1d", 0.5, 0.5, 0.5], ["Ru", "2h", 0.5, 0.5, 0.1016], ["Ru", "2h", 0.5, 0.5, 0.3008]], "relaxed_in": "r²SCAN", "starting_structure": "a calculated one from the Alexandria database"}, "ground_state": {"method": "r²SCAN", "program": "dft", "energy_above_hull_meV_per_atom": 1, "magnetic_order": "none"}, "notes_on_the_results": {"notes": ["By Löwdin's projections, Ru1's d orbitals hold 7.42 electrons, and dxy + dx²−y² − (dxz + dyz)/2 − dz² is 0.00, with z along the axis of Vzz; Ru2's d orbitals hold 7.42 electrons, and dxy + dx²−y² − (dxz + dyz)/2 − dz² is 0.00, with z along the axis of Vzz; Ru3's d orbitals hold 7.42 electrons, and dxy + dx²−y² − (dxz + dyz)/2 − dz² is 0.00, with z along the axis of Vzz. These counts move charge from anions to cations, so they compare only between sites with like neighbours, and to about 0.03 electron. A positive imbalance makes Vzz more positive, but uneven p orbitals, which aren't counted, often outweigh it."]}, "run_times": {"this_property": ["r²SCAN single point with electric field gradients, 2 runs (10 atoms): 14 s (1,176 k-points) and 26 s (2,352 k-points) on 16 vCPUs (AMD EPYC).", "r²SCAN single point (10 atoms, 484 k-points): 36 s on 4 vCPUs (AMD EPYC).", "Together these used 13 vCPU-minutes."]}}